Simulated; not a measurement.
{"formula": "KLiIrCl6", "space_group": "P-31c", "property": "magnetic ground state among collinear orders", "method": {"name": "r²SCAN+rVV10", "program": "The DFT code, and the DFT code for spin–orbit coupling, in r²SCAN's locally collinear form", "known_error": "On insulators without a U in our tests, it told rightly whether a magnet has a net moment or is an antiferromagnet in 124 of 135, missed measured ordered moments by 0.4 μB on average, and gave an order to 9 of 22 that really have none. Its competing phases and elements may have used any of our builds. Put on one zero, their energies agreed within 0.13 meV per atom in nine of ten, but about one magnetic run in fifty ended in another state."}, "notes": ["The moments are spins alone, and a site's is that within a sphere whose radius is about 0.4 of its atom's shortest bond. That holds only a third to three quarters of a 4d or 5d ion's spin.", "The values with spin–orbit coupling rest on a further run, with no atom moved and the spins started along c. All the others leave it out.", "The ground state's two gaps alone don't show whether spin–orbit coupling has inverted the bands.", "Without a U, the gap in r²SCAN+rVV10 of a compound with moments on an open d shell can be several times too narrow.", "The magnetic orders were compared without spin–orbit coupling, which is strong on Ir, and can change which is lowest."], "caution": "Some of these results are doubtful; see the notes after them.", "values": {"magnetic_order": "ferromagnetic", "kind_of_order_is_decided_in_this_method": false, "net_moment_μB_per_formula_unit": 1.0, "magnetisation_T": 0.05, "site_moments_μB": {"Ir": 0.53, "Cl": [0.07, 0.02]}, "with_spin_orbit": {"sizes_of_spin_moments_μB": {"Ir": 0.06}, "net_spin_moment_μB_per_formula_unit": 0.12}, "without_it_on_the_same_k_points": {"sizes_of_spin_moments_μB": {"Ir": 0.53}, "net_spin_moment_μB_per_formula_unit": 1.0}, "list_of_orders": [{"order": "parallel spins", "energy_meV_per_magnetic_atom": 0}, {"order": "spins opposed in none of the Ir–Ir pairs at 6.27 Å and half at 7.67 Å", "energy_meV_per_magnetic_atom": 0.3}, {"order": "spins opposed in none of the Ir–Ir pairs at 6.27 Å and all at 7.67 Å", "energy_meV_per_magnetic_atom": 0.7}, {"order": "spins opposed in half of the Ir–Ir pairs at 6.27 Å and none at 7.67 Å", "energy_meV_per_magnetic_atom": 3.2}, {"order": "spins opposed in all of the Ir–Ir pairs at 6.27 Å and none at 7.67 Å", "energy_meV_per_magnetic_atom": 5.6}]}, "structure": {"cell": {"a": 6.283, "c": 13.58}, "sites": [["K", "2b", 0, 0, 0], ["Li", "2c", "1/3", "2/3", 0.25], ["Ir", "2d", "2/3", "1/3", 0.25], ["Cl", "12i", 0.022, 0.3757, 0.6505]], "relaxed_in": "r²SCAN+rVV10", "starting_structure": "a calculated one from the Alexandria database"}, "ground_state": {"method": "r²SCAN+rVV10", "program": "The DFT code, and the DFT code for spin–orbit coupling, in r²SCAN's locally collinear form", "energy_above_hull_meV_per_atom": 49}, "notes_on_the_results": {"notes": ["By their coarse meshes of k-points, the list's energies can be several meV off.", "The runs in the list of orders may have filled the orbitals otherwise than the ground state, in which case their energies don't measure only the coupling of its spins.", "The magnetic order is undecided, since the lowest states are too close to rank with confidence. One of them has opposed spins and no net moment, and the values are for another.", "This is the lowest state found from 16 collinear starts. The list's distances and energies, per Ir, are from rougher runs with fewer k-points, on one structure close to the final one. With the two compared states relaxed and with the full k-points, the best other state lies 0.3 meV per Ir higher. The list leaves out further states, from +3.5 up.", "Parallel spins gain 30 meV per Ir on leaving the crystal's symmetry, under which the electrons share a degenerate level's orbitals equally. That comes from filling some of those orbitals rather than others, together with the distortion, and mostly from the filling if the atoms hardly move.", "A distortion to a lower symmetry strains the crystal by up to 0.9% and shifts atoms by up to 0.06 Å, which is averaged out in the structure that is given. Before that averaging, Ir has 6 Cl (2 at 2.30, 2 at 2.33 and 2 at 2.35 Å).", "The two runs' gaps are 0.42 eV with the coupling and 0.17 eV without it. The gap with the coupling is given as it stands, so its difference from the ground state's own gap includes the change of PAW data. The spins' common axis was held where it started, and another may be lower in energy.", "With spin–orbit coupling, Ir's spin density can point many ways within each atom, and r²SCAN has no unique form for that. The run with it takes the locally collinear form, which follows the spin's direction at each point. The gap and Ir's spin can depend strongly on that choice, and on the code. The projected form, which is the DFT code's default and takes only the spin along one axis, tends to give narrower gaps, and the multicollinear form wider ones. None is known to be the most accurate.", "The integral of the spin density's size, whatever its direction, is 1.07 μB per formula unit with the coupling and 1.09 without it."]}}